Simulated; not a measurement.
{"formula": "YVO4", "space_group": "P4/nbm", "property": "band gap", "method": {"name": "HSE06, without phonons or spin–orbit coupling, but for the values that name the coupling", "program": "dft", "known_error": "In our tests on 25 oxides of early transition metals to which it gave 2 to 4 eV, HSE06 missed the measured gap, mostly an edge of absorption, by 0.4 eV on average, and was usually too wide."}, "structure": {"origin_choice": 2, "cell": {"a": 5.442, "c": 4.735}, "sites": [["Y", "2a", 0.25, 0.25, 0], ["V", "2d", 0.75, 0.25, 0.5], ["O", "8m", 0.0795, 0.9205, 0.2618]], "relaxed_in": "r²SCAN", "starting_structure": "a calculated one from the Open Quantum Materials Database"}, "values": {"band_gap_eV": 3.76, "gap_type": "direct", "valence_top_at": "Γ", "conduction_bottom_at": "Γ", "least_direct_gap_eV": 3.76, "band_gap_with_spin_orbit_eV": 3.75}, "measured": ["Measured on YVO4 (I41/amd): band gap 3.8 eV.", "Measured on YVO4 (I41/amd): band gap 3.7 eV (phosphor host, Eu activated).", "Measured on YVO4 (I41/amd): optical gap 3.7 eV (powder, 295 K, inflection point of the photoluminescence excitation edge).", "Measured on YVO4 (I41/amd): optical gap 4.0 eV (absorption edge, approximate)."], "ground_state": {"method": "r²SCAN", "program": "dft", "energy_above_hull_meV_per_atom": 77, "band_gap_eV": 2.63, "magnetic_order": "none"}, "notes_on_the_results": {"notes": ["The gap with spin–orbit coupling is HSE06's, less the 0.01 eV that the coupling takes from the gap in r²SCAN on this structure.", "The remaining notes are on the crystal's structure and ground state.", "The crystal's relaxation began in space group P2/c with 12 atoms in the primitive cell, and ended within 0.03 Å of the higher symmetry of space group P4/nbm.", "The crystal lies 77 meV per atom above another structure of this formula, a measured one (COD 9009764) in space group I4_1/amd."]}, "run_times": {"this_property": ["HSE06 single point with band energies (12 atoms, 5×5×5 k-mesh, bands at 7 k-points): 16 s on 16 vCPUs (AMD EPYC).", "r²SCAN+SOC single point with band energies (12 atoms, 72 k-points, with a search for the band edges over many further k-points): 6 s on 16 vCPUs (AMD EPYC).", "Together these used 5.9 vCPU-minutes.", "Of these, the runs added for a study of the band edges with spin–orbit coupling (methods run: r²SCAN+SOC) used 96 vCPU-seconds.", "A calculation may also rest on runs that weren't added for it."]}}